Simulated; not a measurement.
{"material": "monolayer ZrSe₃ on TiC(100)", "family": "contacts to monolayer semiconductors", "design": {"channel": "ZrSe3", "contact": "TiC", "face": null}, "system": "monolayer ZrSe₃ on TiC(100)", "channel": "ZrSe₃", "contact": "TiC", "contact_structure": "rock salt", "contact_face": "(100)", "method": "One unstrained sheet on a slab of the contact, relaxed in r²SCAN+rVV10 by our DFT code, with 0.1 eV of Gaussian smearing, from a structure that the learned potential PET-MAD had chosen and relaxed. The free sheet's HSE06 band edges, with spin–orbit shifts from r²SCAN in VASP, are placed by the electrostatic potential at the sheet's innermost atoms. The values are the cells' weighted mean.", "check_against_measurements": {"summary": "Against published spectra of 18 monolayers on clean conductors (such as those of Bruix et al.), hole barriers were 0.20 eV off (root mean square, and 0.64 at worst), and the change from one channel to another 0.13 eV off, while three monolayer transistors' electron barriers (Xing et al. and Liu et al.) were 0.16 to 0.63 eV under the calculated ones. The change from one contact to another is much less sure: in those spectra it was 0.23 eV off, no better than predicting no change (0.20), and in devices, mostly of thicker flakes that were calculated as one sheet, it was 0.34 eV off against 0.42, a gain that rests on one laboratory's series, with only 5 of 14 large calculated changes measured at half their size or more. One more measured contact gave no result, as its relaxation didn't settle. A later comparison, with one spectrum each of MoSSe, WSSe, PtTe₂, phosphorene, arsenene and PbI₂ (such as that of Sakano et al.), was worse: their hole barriers were 0.38 eV off (0.73 for phosphorene), and a change of channel 0.41 eV, against 0.73 for predicting none. Beyond those, only the dichalcogenides of Mo and W, PtSe₂, InSe and GaSe were compared. The other properties, the metallic compounds and most of the other contacts weren't.", "properties": {"electron barrier": {"bar": "missed, with an error of 0.23 eV in a change of contact in spectra, against 0.20 for predicting no change, though it met the bar in devices and, over all the spectra, for a change of channel", "least_change_taken_as_resolved": "0.45 eV"}, "hole barrier": {"bar": "missed, with an error of 0.23 eV in a change of contact in spectra, against 0.20 for predicting no change, though it met the bar in devices and, over all the spectra, for a change of channel", "least_change_taken_as_resolved": "0.45 eV"}}, "failed": {"a barrier's change between two contacts, against spectra": "an error in a change of 0.23 eV, against a bar of 0.40 and 0.20 for predicting no change, though it beat that against devices"}}, "limits": "This is an ideal, clean and static contact to an undoped sheet, unlike a metal that is evaporated straight onto one. The free sheet's edges are moved rigidly, which leaves out the contact's screening of the gap and the mixing of their states. Barriers read from transistors can be far lower. Only pure Fe, Co and Ni have spin, and no charge density wave is looked for, though a contact's free top layer can relax into one. The sheet can shift one thin slab's work function by up to about 0.3 eV.", "definitions": "The electron barrier is the sheet's conduction edge less the Fermi level, and the hole barrier the Fermi level less its valence edge. The spacing is between the two facing planes of atoms. The work of separation parts the two without letting either relax.", "free_sheet": {"structure": "ZrSe₃ type", "lattice_A": [3.761, 5.448], "ionisation_energy_eV": 5.752, "electron_affinity_eV": 4.528}, "values": {"electron_barrier_eV": 0.657, "hole_barrier_eV": 0.567, "work_function_of_slab_underside_eV": 4.603, "vacuum_level_change_on_adding_sheet_eV": 0.608, "rigid_work_of_separation_J_per_m2": 0.571, "spacing_between_outer_planes_A": 3.142}, "cells": [{"contact_thickness": "5 planes", "contact_strains": [0.0156, -0.0394], "area_A2": 81.97, "weight": 0.5, "values": {"electron_barrier_eV": 0.671, "hole_barrier_eV": 0.553, "work_function_of_slab_underside_eV": 4.636, "vacuum_level_change_on_adding_sheet_eV": 0.588, "rigid_work_of_separation_J_per_m2": 0.567, "spacing_between_outer_planes_A": 3.143}, "largest_force_eV_per_A": 0.036, "structure_from_learned_potential": {"cell_A": [[7.522, 5.448, 0.0], [-7.522, 5.448, 0.0], [0.0, 0.0, 32.052]], "symbols": ["Zr", "Zr", "Se", "Se", "Se", "Se", "Se", "Se", "Zr", "Zr", "Se", "Se", "Se", "Se", "Se", "Se", "Zr", "Zr", "Se", "Se", "Se", "Se", "Se", "Se", "Zr", "Zr", "Se", "Se", "Se", "Se", "Se", "Se", "Ti", "Ti", "Ti", "Ti", "Ti", "Ti", "Ti", "Ti", "Ti", "C", "C", "C", "C", "C", "C", "C", "C", "C", "Ti", "Ti", "Ti", "Ti", "Ti", "Ti", "Ti", "Ti", "Ti", "C", "C", "C", "C", "C", "C", "C", "C", "C", "Ti", "Ti", "Ti", "Ti", "Ti", "Ti", "Ti", "Ti", "Ti", "C", "C", "C", "C", "C", "C", "C", "C", "C", "Ti", "Ti", "Ti", "Ti", "Ti", "Ti", "Ti", "Ti", "Ti", "C", "C", "C", "C", "C", "C", "C", "C", "C", "Ti", "Ti", "Ti", "Ti", "Ti", "Ti", "Ti", "Ti", "Ti", "C", "C", "C", "C", "C", "C", "C", "C", "C"], "positions_A": [[-4.391, 12.722, 23.397], [-2.489, 15.43, 20.45], [-4.566, 14.298, 18.635], [-2.52, 13.882, 25.028], [-4.164, 16.638, 18.742], [-2.523, 16.974, 25.034], [-4.409, 15.444, 22.373], [-2.519, 18.164, 21.452], [-0.632, 7.266, 23.424], [1.245, 9.989, 20.399], [-0.874, 8.787, 18.731], [1.254, 8.447, 25.034], [-0.471, 11.128, 18.642], [1.23, 11.512, 25.016], [-0.629, 9.98, 22.371], [1.227, 12.698, 21.398], [-0.647, 12.699, 23.397], [1.245, 15.437, 20.497], [-0.706, 14.436, 18.594], [1.226, 13.868, 25.04], [-0.529, 16.756, 19.022], [1.258, 16.988, 25.022], [-0.644, 15.424, 22.435], [1.259, 18.18, 21.398], [3.116, 12.708, 23.424], [4.977, 15.445, 20.446], [3.01, 14.118, 19.011], [5.005, 13.882, 25.052], [3.193, 16.444, 18.601], [5.004, 16.974, 25.009], [3.129, 15.45, 22.433], [5.006, 18.163, 21.352], [-5.014, 3.615, 15.698], [-3.352, 6.052, 15.687], [-1.662, 8.473, 15.69], [-2.507, 1.814, 15.633], [-0.835, 4.226, 15.704], [0.83, 6.655, 15.648], [-0.001, 0.014, 15.698], [1.678, 2.422, 15.649], [3.343, 4.852, 15.704], [5.426, 5.15, 15.718], [-0.414, 2.112, 15.707], [1.254, 4.544, 15.732], [0.434, 8.778, 15.718], [-5.449, 5.756, 15.718], [-3.75, 8.174, 15.734], [2.921, 6.972, 15.706], [-2.919, 3.937, 15.719], [-1.264, 6.359, 15.732], [0.418, 8.778, 13.555], [-5.433, 5.751, 13.555], [-3.761, 8.172, 13.555], [2.925, 6.962, 13.555], [-2.925, 3.935, 13.555], [-1.254, 6.356, 13.555], [5.433, 5.146, 13.555], [-0.418, 2.119, 13.555], [1.254, 4.54, 13.555], [3.343, 4.843, 13.564], [-2.507, 1.816, 13.564], [-0.836, 4.238, 13.564], [-1.672, 8.475, 13.564], [0.0, 0.0, 13.564], [1.672, 2.421, 13.564], [0.836, 6.659, 13.564], [-5.015, 3.632, 13.564], [-3.343, 6.054, 13.564], [-1.672, 8.475, 11.379], [0.0, 0.0, 11.379], [1.672, 2.421, 11.379], [0.836, 6.659, 11.379], [-5.015, 3.632, 11.379], [-3.343, 6.054, 11.379], [3.343, 4.843, 11.379], [-2.507, 1.816, 11.379], [-0.836, 4.238, 11.379], [1.254, 4.54, 11.373], [2.925, 6.962, 11.373], [-2.925, 3.935, 11.373], [-3.761, 8.172, 11.373], [5.433, 5.146, 11.373], [-0.418, 2.119, 11.373], [-1.254, 6.356, 11.373], [0.418, 8.778, 11.373], [-5.433, 5.751, 11.373], [-3.761, 8.172, 9.212], [5.433, 5.146, 9.212], [-0.418, 2.119, 9.212], [-1.254, 6.356, 9.212], [0.418, 8.778, 9.212], [-5.433, 5.751, 9.212], [1.254, 4.54, 9.212], [2.925, 6.962, 9.212], [-2.925, 3.935, 9.212], [-0.836, 4.238, 9.197], [0.836, 6.659, 9.197], [-5.015, 3.632, 9.197], [1.672, 2.421, 9.197], [3.343, 4.843, 9.197], [-2.507, 1.816, 9.197], [-3.343, 6.054, 9.197], [-1.672, 8.475, 9.197], [0.0, 0.0, 9.197], [1.672, 2.421, 7.105], [3.343, 4.843, 7.105], [-2.507, 1.816, 7.105], [-3.343, 6.054, 7.105], [-1.672, 8.475, 7.105], [0.0, 0.0, 7.105], [-0.836, 4.238, 7.105], [0.836, 6.659, 7.105], [-5.015, 3.632, 7.105], [-2.925, 3.935, 7.0], [-1.254, 6.356, 7.0], [0.418, 8.778, 7.0], [-0.418, 2.119, 7.0], [1.254, 4.54, 7.0], [2.925, 6.962, 7.0], [-5.433, 5.751, 7.0], [3.761, 2.724, 7.0], [5.433, 5.146, 7.0]]}, "structure_after_dft": {"cell_A": [[7.522, 5.448, 0.0], [-7.522, 5.448, 0.0], [0.0, 0.0, 32.052]], "symbols": ["Zr", "Zr", "Se", "Se", "Se", "Se", "Se", "Se", "Zr", "Zr", "Se", "Se", "Se", "Se", "Se", "Se", "Zr", "Zr", "Se", "Se", "Se", "Se", "Se", "Se", "Zr", "Zr", "Se", "Se", "Se", "Se", "Se", "Se", "Ti", "Ti", "Ti", "Ti", "Ti", "Ti", "Ti", "Ti", "Ti", "C", "C", "C", "C", "C", "C", "C", "C", "C", "Ti", "Ti", "Ti", "Ti", "Ti", "Ti", "Ti", "Ti", "Ti", "C", "C", "C", "C", "C", "C", "C", "C", "C", "Ti", "Ti", "Ti", "Ti", "Ti", "Ti", "Ti", "Ti", "Ti", "C", "C", "C", "C", "C", "C", "C", "C", "C", "Ti", "Ti", "Ti", "Ti", "Ti", "Ti", "Ti", "Ti", "Ti", "C", "C", "C", "C", "C", "C", "C", "C", "C", "Ti", "Ti", "Ti", "Ti", "Ti", "Ti", "Ti", "Ti", "Ti", "C", "C", "C", "C", "C", "C", "C", "C", "C"], "positions_A": [[-4.398, 12.75, 23.404], [-2.535, 15.474, 20.452], [-4.454, 14.191, 18.798], [-2.523, 13.917, 25.037], [-4.315, 16.761, 18.869], [-2.519, 17.018, 25.043], [-4.41, 15.469, 22.434], [-2.516, 18.198, 21.447], [-0.639, 7.301, 23.418], [1.273, 10.0, 20.416], [-0.786, 8.831, 18.808], [1.243, 8.477, 25.04], [-0.544, 11.172, 18.746], [1.24, 11.568, 25.042], [-0.634, 10.02, 22.405], [1.229, 12.73, 21.423], [-0.642, 12.74, 23.404], [1.272, 15.45, 20.483], [-0.685, 14.372, 18.75], [1.231, 13.915, 25.036], [-0.558, 16.712, 18.966], [1.251, 17.026, 25.043], [-0.646, 15.462, 22.445], [1.238, 18.198, 21.434], [3.117, 12.742, 23.411], [4.959, 15.488, 20.446], [3.076, 14.166, 18.92], [4.993, 13.918, 25.048], [3.12, 16.728, 18.85], [5.004, 17.018, 25.033], [3.13, 15.47, 22.466], [5.009, 18.199, 21.41], [-5.01, 3.621, 15.684], [-3.351, 6.056, 15.668], [-1.664, 8.473, 15.666], [-2.508, 1.815, 15.631], [-0.835, 4.227, 15.672], [0.832, 6.656, 15.643], [-0.004, 0.013, 15.673], [1.677, 2.424, 15.643], [3.341, 4.85, 15.68], [5.424, 5.147, 15.734], [-0.416, 2.113, 15.712], [1.253, 4.54, 15.737], [0.43, 8.773, 15.733], [-5.444, 5.756, 15.732], [-3.753, 8.166, 15.727], [2.923, 6.965, 15.713], [-2.917, 3.932, 15.731], [-1.26, 6.358, 15.737], [0.418, 8.778, 13.53], [-5.433, 5.751, 13.53], [-3.761, 8.172, 13.53], [2.925, 6.962, 13.53], [-2.925, 3.935, 13.53], [-1.254, 6.356, 13.53], [5.433, 5.146, 13.53], [-0.418, 2.119, 13.53], [1.254, 4.54, 13.53], [3.343, 4.843, 13.554], [-2.507, 1.816, 13.554], [-0.836, 4.238, 13.554], [-1.672, 8.475, 13.554], [0.0, 0.0, 13.554], [1.672, 2.421, 13.554], [0.836, 6.659, 13.554], [-5.015, 3.632, 13.554], [-3.343, 6.054, 13.554], [-1.672, 8.475, 11.372], [0.0, 0.0, 11.372], [1.672, 2.421, 11.372], [0.836, 6.659, 11.372], [-5.015, 3.632, 11.372], [-3.343, 6.054, 11.372], [3.343, 4.843, 11.372], [-2.507, 1.816, 11.372], [-0.836, 4.238, 11.372], [1.254, 4.54, 11.366], [2.925, 6.962, 11.366], [-2.925, 3.935, 11.366], [-3.761, 8.172, 11.366], [5.433, 5.146, 11.366], [-0.418, 2.119, 11.366], [-1.254, 6.356, 11.366], [0.418, 8.778, 11.366], [-5.433, 5.751, 11.366], [-3.761, 8.172, 9.214], [5.433, 5.146, 9.214], [-0.418, 2.119, 9.214], [-1.254, 6.356, 9.214], [0.418, 8.778, 9.214], [-5.433, 5.751, 9.214], [1.254, 4.54, 9.214], [2.925, 6.962, 9.214], [-2.925, 3.935, 9.214], [-0.836, 4.238, 9.181], [0.836, 6.659, 9.181], [-5.015, 3.632, 9.181], [1.672, 2.421, 9.181], [3.343, 4.843, 9.181], [-2.507, 1.816, 9.181], [-3.343, 6.054, 9.181], [-1.672, 8.475, 9.181], [0.0, 0.0, 9.181], [1.672, 2.421, 7.091], [3.343, 4.843, 7.091], [-2.507, 1.816, 7.091], [-3.343, 6.054, 7.091], [-1.672, 8.475, 7.091], [0.0, 0.0, 7.091], [-0.836, 4.238, 7.091], [0.836, 6.659, 7.091], [-5.015, 3.632, 7.091], [-2.925, 3.935, 6.986], [-1.254, 6.356, 6.986], [0.418, 8.778, 6.986], [-0.418, 2.119, 6.986], [1.254, 4.54, 6.986], [2.925, 6.962, 6.986], [-5.433, 5.751, 6.986], [3.761, 2.724, 6.986], [5.433, 5.146, 6.986]]}}, {"contact_thickness": "6 planes", "contact_strains": [0.0156, -0.0394], "area_A2": 81.97, "weight": 0.5, "values": {"electron_barrier_eV": 0.643, "hole_barrier_eV": 0.581, "work_function_of_slab_underside_eV": 4.569, "vacuum_level_change_on_adding_sheet_eV": 0.628, "rigid_work_of_separation_J_per_m2": 0.575, "spacing_between_outer_planes_A": 3.141}, "largest_force_eV_per_A": 0.036, "structure_from_learned_potential": {"cell_A": [[7.522, 5.448, 0.0], [-7.522, 5.448, 0.0], [0.0, 0.0, 34.24]], "symbols": ["Zr", "Zr", "Se", "Se", "Se", "Se", "Se", "Se", "Zr", "Zr", "Se", "Se", "Se", "Se", "Se", "Se", "Zr", "Zr", "Se", "Se", "Se", "Se", "Se", "Se", "Zr", "Zr", "Se", "Se", "Se", "Se", "Se", "Se", "Ti", "Ti", "Ti", "Ti", "Ti", "Ti", "Ti", "Ti", "Ti", "C", "C", "C", "C", "C", "C", "C", "C", "C", "Ti", "Ti", "Ti", "Ti", "Ti", "Ti", "Ti", "Ti", "Ti", "C", "C", "C", "C", "C", "C", "C", "C", "C", "Ti", "Ti", "Ti", "Ti", "Ti", "Ti", "Ti", "Ti", "Ti", "C", "C", "C", "C", "C", "C", "C", "C", "C", "Ti", "Ti", "Ti", "Ti", "Ti", "Ti", "Ti", "Ti", "Ti", "C", "C", "C", "C", "C", "C", "C", "C", "C", "Ti", "Ti", "Ti", "Ti", "Ti", "Ti", "Ti", "Ti", "Ti", "C", "C", "C", "C", "C", "C", "C", "C", "C", "Ti", "Ti", "Ti", "Ti", "Ti", "Ti", "Ti", "Ti", "Ti", "C", "C", "C", "C", "C", "C", "C", "C", "C"], "positions_A": [[-4.39, 12.724, 25.586], [-2.489, 15.431, 22.639], [-4.565, 14.299, 20.825], [-2.519, 13.884, 27.217], [-4.164, 16.639, 20.931], [-2.522, 16.976, 27.223], [-4.409, 15.446, 24.562], [-2.518, 18.165, 23.641], [-0.632, 7.268, 25.613], [1.245, 9.991, 22.588], [-0.873, 8.789, 20.92], [1.254, 8.449, 27.223], [-0.472, 11.131, 20.833], [1.23, 11.514, 27.206], [-0.628, 9.982, 24.56], [1.228, 12.7, 23.586], [-0.646, 12.701, 25.586], [1.245, 15.439, 22.685], [-0.706, 14.437, 20.784], [1.227, 13.87, 27.229], [-0.529, 16.757, 21.21], [1.258, 16.989, 27.211], [-0.643, 15.425, 24.623], [1.259, 18.182, 23.587], [3.116, 12.71, 25.612], [4.978, 15.446, 22.634], [3.011, 14.12, 21.199], [5.006, 13.884, 27.24], [3.193, 16.445, 20.792], [5.005, 16.976, 27.198], [3.13, 15.451, 24.622], [5.006, 18.164, 23.542], [-5.014, 3.616, 17.884], [-3.353, 6.052, 17.873], [-1.662, 8.473, 17.875], [-2.507, 1.815, 17.82], [-0.835, 4.226, 17.89], [0.831, 6.655, 17.834], [-0.001, 0.014, 17.884], [1.678, 2.423, 17.835], [3.342, 4.852, 17.89], [5.426, 5.15, 17.906], [-0.414, 2.112, 17.894], [1.253, 4.544, 17.919], [0.434, 8.778, 17.905], [-5.449, 5.757, 17.905], [-3.75, 8.174, 17.92], [2.922, 6.972, 17.893], [-2.919, 3.937, 17.906], [-1.264, 6.359, 17.919], [0.418, 8.778, 15.74], [-5.433, 5.751, 15.74], [-3.761, 8.172, 15.74], [2.925, 6.962, 15.74], [-2.925, 3.935, 15.74], [-1.254, 6.356, 15.74], [5.433, 5.146, 15.74], [-0.418, 2.119, 15.74], [1.254, 4.54, 15.74], [3.343, 4.843, 15.752], [-2.507, 1.816, 15.752], [-0.836, 4.238, 15.752], [-1.672, 8.475, 15.752], [0.0, 0.0, 15.752], [1.672, 2.421, 15.752], [0.836, 6.659, 15.752], [-5.015, 3.632, 15.752], [-3.343, 6.054, 15.752], [-1.672, 8.475, 13.564], [0.0, 0.0, 13.564], [1.672, 2.421, 13.564], [0.836, 6.659, 13.564], [-5.015, 3.632, 13.564], [-3.343, 6.054, 13.564], [3.343, 4.843, 13.564], [-2.507, 1.816, 13.564], [-0.836, 4.238, 13.564], [1.254, 4.54, 13.565], [2.925, 6.962, 13.565], [-2.925, 3.935, 13.565], [-3.761, 8.172, 13.565], [5.433, 5.146, 13.565], [-0.418, 2.119, 13.565], [-1.254, 6.356, 13.565], [0.418, 8.778, 13.565], [-5.433, 5.751, 13.565], [-3.761, 8.172, 11.382], [5.433, 5.146, 11.382], [-0.418, 2.119, 11.382], [-1.254, 6.356, 11.382], [0.418, 8.778, 11.382], [-5.433, 5.751, 11.382], [1.254, 4.54, 11.382], [2.925, 6.962, 11.382], [-2.925, 3.935, 11.382], [-0.836, 4.238, 11.374], [0.836, 6.659, 11.374], [-5.015, 3.632, 11.374], [1.672, 2.421, 11.374], [3.343, 4.843, 11.374], [-2.507, 1.816, 11.374], [-3.343, 6.054, 11.374], [-1.672, 8.475, 11.374], [0.0, 0.0, 11.374], [1.672, 2.421, 9.215], [3.343, 4.843, 9.215], [-2.507, 1.816, 9.215], [-3.343, 6.054, 9.215], [-1.672, 8.475, 9.215], [0.0, 0.0, 9.215], [-0.836, 4.238, 9.215], [0.836, 6.659, 9.215], [-5.015, 3.632, 9.215], [-2.925, 3.935, 9.196], [-1.254, 6.356, 9.196], [0.418, 8.778, 9.196], [-0.418, 2.119, 9.196], [1.254, 4.54, 9.196], [2.925, 6.962, 9.196], [-5.433, 5.751, 9.196], [3.761, 2.724, 9.196], [5.433, 5.146, 9.196], [-0.418, 2.119, 7.105], [1.254, 4.54, 7.105], [2.925, 6.962, 7.105], [-5.433, 5.751, 7.105], [-3.761, 8.172, 7.105], [5.433, 5.146, 7.105], [-2.925, 3.935, 7.105], [-1.254, 6.356, 7.105], [0.418, 8.778, 7.105], [-5.015, 3.632, 7.0], [-3.343, 6.054, 7.0], [-1.672, 8.475, 7.0], [-2.507, 1.816, 7.0], [-0.836, 4.238, 7.0], [0.836, 6.659, 7.0], [0.0, 0.0, 7.0], [1.672, 2.421, 7.0], [3.343, 4.843, 7.0]]}, "structure_after_dft": {"cell_A": [[7.522, 5.448, 0.0], [-7.522, 5.448, 0.0], [0.0, 0.0, 34.24]], "symbols": ["Zr", "Zr", "Se", "Se", "Se", "Se", "Se", "Se", "Zr", "Zr", "Se", "Se", "Se", "Se", "Se", "Se", "Zr", "Zr", "Se", "Se", "Se", "Se", "Se", "Se", "Zr", "Zr", "Se", "Se", "Se", "Se", "Se", "Se", "Ti", "Ti", "Ti", "Ti", "Ti", "Ti", "Ti", "Ti", "Ti", "C", "C", "C", "C", "C", "C", "C", "C", "C", "Ti", "Ti", "Ti", "Ti", "Ti", "Ti", "Ti", "Ti", "Ti", "C", "C", "C", "C", "C", "C", "C", "C", "C", "Ti", "Ti", "Ti", "Ti", "Ti", "Ti", "Ti", "Ti", "Ti", "C", "C", "C", "C", "C", "C", "C", "C", "C", "Ti", "Ti", "Ti", "Ti", "Ti", "Ti", "Ti", "Ti", "Ti", "C", "C", "C", "C", "C", "C", "C", "C", "C", "Ti", "Ti", "Ti", "Ti", "Ti", "Ti", "Ti", "Ti", "Ti", "C", "C", "C", "C", "C", "C", "C", "C", "C", "Ti", "Ti", "Ti", "Ti", "Ti", "Ti", "Ti", "Ti", "Ti", "C", "C", "C", "C", "C", "C", "C", "C", "C"], "positions_A": [[-4.397, 12.75, 25.582], [-2.535, 15.481, 22.629], [-4.452, 14.201, 20.98], [-2.524, 13.917, 27.216], [-4.314, 16.763, 21.041], [-2.518, 17.016, 27.219], [-4.41, 15.47, 24.611], [-2.515, 18.2, 23.624], [-0.639, 7.3, 25.596], [1.269, 10.006, 22.595], [-0.779, 8.835, 20.99], [1.242, 8.476, 27.218], [-0.546, 11.186, 20.934], [1.241, 11.566, 27.218], [-0.634, 10.021, 24.587], [1.23, 12.732, 23.602], [-0.642, 12.74, 25.583], [1.271, 15.456, 22.661], [-0.684, 14.368, 20.936], [1.232, 13.914, 27.215], [-0.556, 16.717, 21.136], [1.252, 17.023, 27.218], [-0.646, 15.463, 24.623], [1.239, 18.2, 23.611], [3.118, 12.742, 25.589], [4.96, 15.49, 22.627], [3.075, 14.17, 21.099], [4.993, 13.916, 27.226], [3.127, 16.728, 21.026], [5.005, 17.016, 27.21], [3.129, 15.471, 24.645], [5.009, 18.201, 23.59], [-5.009, 3.621, 17.863], [-3.351, 6.056, 17.848], [-1.664, 8.473, 17.845], [-2.508, 1.815, 17.81], [-0.835, 4.226, 17.852], [0.832, 6.656, 17.822], [-0.005, 0.013, 17.852], [1.676, 2.424, 17.822], [3.341, 4.85, 17.859], [5.424, 5.148, 17.918], [-0.415, 2.114, 17.893], [1.253, 4.54, 17.92], [0.429, 8.772, 17.918], [-5.443, 5.757, 17.916], [-3.753, 8.167, 17.912], [2.923, 6.966, 17.895], [-2.917, 3.931, 17.916], [-1.26, 6.359, 17.92], [0.418, 8.778, 15.707], [-5.433, 5.751, 15.707], [-3.761, 8.172, 15.707], [2.925, 6.962, 15.707], [-2.925, 3.935, 15.707], [-1.254, 6.356, 15.707], [5.433, 5.146, 15.707], [-0.418, 2.119, 15.707], [1.254, 4.54, 15.707], [3.343, 4.843, 15.735], [-2.507, 1.816, 15.735], [-0.836, 4.238, 15.735], [-1.672, 8.475, 15.735], [0.0, 0.0, 15.735], [1.672, 2.421, 15.735], [0.836, 6.659, 15.735], [-5.015, 3.632, 15.735], [-3.343, 6.054, 15.735], [-1.672, 8.475, 13.548], [0.0, 0.0, 13.548], [1.672, 2.421, 13.548], [0.836, 6.659, 13.548], [-5.015, 3.632, 13.548], [-3.343, 6.054, 13.548], [3.343, 4.843, 13.548], [-2.507, 1.816, 13.548], [-0.836, 4.238, 13.548], [1.254, 4.54, 13.556], [2.925, 6.962, 13.556], [-2.925, 3.935, 13.556], [-3.761, 8.172, 13.556], [5.433, 5.146, 13.556], [-0.418, 2.119, 13.556], [-1.254, 6.356, 13.556], [0.418, 8.778, 13.556], [-5.433, 5.751, 13.556], [-3.761, 8.172, 11.383], [5.433, 5.146, 11.383], [-0.418, 2.119, 11.383], [-1.254, 6.356, 11.383], [0.418, 8.778, 11.383], [-5.433, 5.751, 11.383], [1.254, 4.54, 11.383], [2.925, 6.962, 11.383], [-2.925, 3.935, 11.383], [-0.836, 4.238, 11.367], [0.836, 6.659, 11.367], [-5.015, 3.632, 11.367], [1.672, 2.421, 11.367], [3.343, 4.843, 11.367], [-2.507, 1.816, 11.367], [-3.343, 6.054, 11.367], [-1.672, 8.475, 11.367], [0.0, 0.0, 11.367], [1.672, 2.421, 9.226], [3.343, 4.843, 9.226], [-2.507, 1.816, 9.226], [-3.343, 6.054, 9.226], [-1.672, 8.475, 9.226], [0.0, 0.0, 9.226], [-0.836, 4.238, 9.226], [0.836, 6.659, 9.226], [-5.015, 3.632, 9.226], [-2.925, 3.935, 9.19], [-1.254, 6.356, 9.19], [0.418, 8.778, 9.19], [-0.418, 2.119, 9.19], [1.254, 4.54, 9.19], [2.925, 6.962, 9.19], [-5.433, 5.751, 9.19], [3.761, 2.724, 9.19], [5.433, 5.146, 9.19], [-0.418, 2.119, 7.102], [1.254, 4.54, 7.102], [2.925, 6.962, 7.102], [-5.433, 5.751, 7.102], [-3.761, 8.172, 7.102], [5.433, 5.146, 7.102], [-2.925, 3.935, 7.102], [-1.254, 6.356, 7.102], [0.418, 8.778, 7.102], [-5.015, 3.632, 6.993], [-3.343, 6.054, 6.993], [-1.672, 8.475, 6.993], [-2.507, 1.816, 6.993], [-0.836, 4.238, 6.993], [0.836, 6.659, 6.993], [0.0, 0.0, 6.993], [1.672, 2.421, 6.993], [3.343, 4.843, 6.993]]}}], "run_times": ["starting structure from the learned potential PET-MAD, 2 runs (122 to 140 atoms): 80 to 83 s each on 16 vCPUs (AMD EPYC).", "r²SCAN+rVV10 relaxation in our DFT code, 2 runs (122 to 140 atoms): 774 to 1,542 s each on 60 vCPUs (AMD EPYC, Intel Xeon).", "r²SCAN+rVV10 single point in our DFT code, 2 runs (122 to 140 atoms): 144 to 281 s each on 60 vCPUs (AMD EPYC).", "r²SCAN+rVV10 single points on the whole and its two parts in our DFT code, 2 runs (122 to 140 atoms): 171 to 374 s each on 60 vCPUs (AMD EPYC, Intel Xeon)."]}